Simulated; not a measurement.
{"formula": "Pd5Ag2Sn", "space_group": "I4/mmm", "property": "electric field gradients and quadrupole couplings", "method": {"name": "r²SCAN", "program": "our DFT code", "known_error": "In our tests on 74 crystals, 83 quadrupole couplings of various elements lay typically 10% from the measured ones, and within 25% four times in five, though small ones can be far off."}, "notes": ["The gradients are for atoms at rest. Vzz is the tensor's principal value of largest size. A coupling is the size of eQVzz/h, for the isotope's tabulated quadrupole moment Q (Stone, IAEA, INDC(NDS)-0833, 2021). A site's number counts its element's sites in the structure's order.", "Spin–orbit coupling is left out, which can move the gradients at and beside Sn. In our tests it moved some heavy elements' by next to nothing, and Bi's in Bi₂Se₃ by over half."], "caution": "Some of these results are doubtful; see the notes after them.", "values": {"sites": {"Pd1": {"Vzz_1e21_V_per_m2": -6.1, "asymmetry": 0.0, "Vzz_axis": "along c", "isotope": "105Pd", "quadrupole_coupling_size_MHz": 97.3, "highest_NQR_line_MHz": 29.2}, "Pd2": {"Vzz_1e21_V_per_m2": -5.05, "asymmetry": 0.15, "Vzz_axis": "at right angles to c", "isotope": "105Pd", "quadrupole_coupling_size_MHz": 80.6, "highest_NQR_line_MHz": 24.1}, "Ag": {"Vzz_1e21_V_per_m2": -0.07, "asymmetry": 0.0}, "Sn": {"Vzz_1e21_V_per_m2": -4.2, "asymmetry": 0.0}}}, "structure": {"cell": {"a": 4.121, "c": 15.091}, "sites": [["Pd", "2a", 0, 0, 0], ["Pd", "8g", 0, 0.5, 0.1224], ["Ag", "4e", 0, 0, 0.2494], ["Sn", "2b", 0, 0, 0.5]], "relaxed_in": "r²SCAN", "starting_structure": "a calculated one from the Alexandria database"}, "ground_state": {"method": "r²SCAN", "program": "our DFT code", "energy_above_hull_meV_per_atom": 0, "magnetic_order": "none"}, "notes_on_the_results": {"notes": ["By Löwdin's projections, Pd1's d orbitals hold 9.38 electrons, and dxy + dx²−y² − (dxz + dyz)/2 − dz² is −0.06, with z along the axis of Vzz; Pd2's d orbitals hold 9.45 electrons, and dxy + dx²−y² − (dxz + dyz)/2 − dz² is −0.03, with z along the axis of Vzz. These counts move charge from anions to cations, so they compare only between sites with like neighbours, and to about 0.03 electron. A positive imbalance makes Vzz more positive, but uneven p orbitals, which aren't counted, often outweigh it.", "The gradient at Pd1 and Pd2 is what is left of large parts that cancel. In our repeats of gradients over 0.3 × 10²¹ V/m² that passed our other checks, our DFT code's and VASP's sizes differed by over a quarter at 3 of 36 sites of Pd and 12 of 55 of Pt.", "At Ag and Sn, a coarser mesh of k-points may change the gradient by up to a quarter, or by 0.04 × 10²¹ V/m² where it is small."]}, "run_times": {"this_property": ["Our DFT code, r²SCAN single point with electric field gradients (8 atoms, 3,087 k-points): 15 s on 16 vCPUs (AMD EPYC).", "Our DFT code, r²SCAN single point with electric field gradients (8 atoms, 1,728 k-points): 23 s on 4 vCPUs (AMD EPYC).", "Our DFT code, r²SCAN single point (8 atoms, 800 k-points): 27 s on 4 vCPUs (AMD EPYC).", "Together these used 7.3 vCPU-minutes."]}}